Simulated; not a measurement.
{"formula": "Ca(OH)Cl", "space_group": "P6_3mc", "property": "point defect", "of": {"defect": "O on Cl's site"}, "method": {"name": "HSE06 supercell at one k-point, with the atoms held where r²SCAN left them after a search in PBEsol, and corrected for its size", "program": "VASP 6.6.1, with our DFT code for the band gap and the permittivities, and pydefect 0.10.1 for the correction"}, "notes": ["The remaining notes are on the crystal's structure and ground state.", "The gap in r²SCAN is typically 20 to 30% too narrow, by our tests."], "caution": "Some of these results are doubtful; see the notes after them.", "structure": {"cell": {"a": 3.866, "c": 9.81}, "sites": [["Ca", "2b", "1/3", "2/3", 0], ["O", "2a", 0, 0, 0.0667], ["H", "2a", 0, 0, 0.1652], ["Cl", "2b", "1/3", "2/3", 0.3164]], "relaxed_in": "r²SCAN", "starting_structure": "a calculated one from the Materials Project"}, "values": {"host_band_gap_eV": 6.89, "stable_charges": null, "transition_levels": [{"charges": "+3/+1", "above_valence_band_eV": null, "below_conduction_band_eV": null}, {"charges": "+1/0", "above_valence_band_eV": null, "below_conduction_band_eV": null}, {"charges": "0/-1", "above_valence_band_eV": 2.51, "below_conduction_band_eV": 4.39}]}, "ground_state": {"method": "r²SCAN", "program": "our DFT code", "energy_above_hull_meV_per_atom": 0, "magnetic_order": "none"}, "notes_on_the_results": {"notes": ["Charges from +3 to −1 were calculated, in a supercell of 56 atoms whose images lie 10.2 Å apart. There, at one mean-value k-point, away from Γ, VASP relaxed about 34 defect structures with PBEsol, and then, with r²SCAN, the best at each charge that the defect held. A relaxation stops, often at its first step in the second functional, once it is predicted to gain under 4 meV more in the first or 8 meV in the second, and that gain is counted. One that runs out of steps may have up to 50 meV left. The size correction (after Kumagai and Oba) uses a static permittivity of 6.2 to 7.0 by axis.", "VASP then ran HSE06 on five of the defect's structures and on the perfect cell, with the atoms held. Those are the states that were stable in r²SCAN or might become so, and the hybrid hasn't tested any other charge. The valence-band top is the perfect cell's highest level, moved by r²SCAN's step from its k-point to the true top, and the gap of 6.9 eV is HSE06's by our DFT code.", "A charge between +3 and +1 may be stable too. (0/−1) lies 2.51 eV above the valence-band top and 4.39 eV below the conduction-band bottom.", "At a charge of −1, it has 4 Ca at 2.23 to 2.34 Å, where Cl had 3 H at 2.68 Å and 4 Ca at 2.87 to 3.10 Å (of which 3 H are now 3.10 Å away), and lies 0.3 Å off the site, and one Ca atom has moved 1.2 Å towards the defect's site. At a charge of 0, with one unpaired electron and 95% of the atoms' spin on one O, it has 3 Ca at 2.41 Å and 3 O at 2.91 Å, where Cl had 3 H at 2.68 Å and 4 Ca at 2.87 to 3.10 Å (of which 1 Ca is now 3.92 Å away and 3 H are now 3.04 Å away), and lies 0.6 Å off the site. At a charge of +1, it has 1 O at 1.48 Å and 2 Ca at 2.22 Å, where Cl had 3 H at 2.68 Å and 4 Ca at 2.87 to 3.10 Å (of which 2 Ca are now 3.27 to 5.23 Å away and 3 H are now 3.50 to 4.45 Å away), and lies 2.1 Å off the site. At a charge of +3, it has 1 Cl at 1.53 Å, 2 H at 2.68 to 2.76 Å and 2 Ca at 2.73 to 2.91 Å, where Cl had 3 H at 2.68 Å and 4 Ca at 2.87 to 3.10 Å (of which 2 Ca are now 3.20 to 3.62 Å away and 1 H is now 3.23 Å away), and lies 0.6 Å off the site, and one Cl atom has moved 2.3 Å towards the defect's site, and one Cl and one O have formed a bond of 1.74 Å.", "At a charge of +2, HSE06 leaves a force of 1.3 eV/Å, net of any in the perfect cell, on an atom of a localised state that misses being stable by 0.05 eV, so that state might gain up to some tenths of an eV by relaxing.", "Where this defect's charge is +3, +2, +1 or −1, an atom has left its site, or a carrier lies some way off, so the defect has no clear centre. The size correction's point charge is then put at whichever of several places, among the defect's parts, makes the correction largest. One point charge describes so extended a defect only roughly, so those energies and their levels are less sure.", "At a charge of +1 at least one starting structure didn't settle, or rearranged the whole cell, and is left out.", "At a charge of +1 it has moved so far that it is really an interstitial beside a vacancy. Only the nearest neighbours are listed, so longer bonds may be left out.", "In the study in r²SCAN, the last hole at a charge of +3 is bound hardly more deeply, if at all, than one that traps itself in the perfect crystal, which gains 0.86 eV with its self-interaction avoided. So it may belong or pass to the host, and that charge may not be stable. HSE06 often makes so wide a gap too narrow, by a few tenths of an eV or, in the widest, by over 2 eV, so levels may lie further from one edge or both than is given, and one just inside the true gap may be missed.", "At positive charges the search also started with this O bonded to a neighbouring atom. Where that left a charge with several likely forms, r²SCAN relaxed each, and chose among them. A lower form that none of the starts leads to isn't ruled out.", "With two or more holes, this defect may have a lower structure than the search found, since the atoms around it can then bond or move in more ways than were tried. So the values that this is likeliest to change aren't given, and the others are for the structures that were found."], "on_the_method": {"known_error": "This sort of defect wasn't checked systematically, but donors' levels deeper than 0.1 eV were 0.3 eV from measured ones on average, and anion vacancies' 0.5 eV."}}, "run_times": {"this_property": ["Our DFT code, r²SCAN single point (8 atoms, 108 k-points): 7 s on 4 vCPUs (Intel Xeon).", "Our DFT code, HSE06 single point with band energies (8 atoms, 50 k-points, bands at 1 k-point): 7 s on 16 vCPUs (AMD EPYC).", "Our DFT code, r²SCAN single point with band energies (8 atoms, 192 k-points, bands at 4 k-points): 8 s on 4 vCPUs (Intel Xeon).", "Our DFT code, r²SCAN DFPT Γ-point phonons, permittivity and Born charges with their ground state (8 atoms, 108 k-points, further k-points of its own for the field's response): 23 s on 4 vCPUs (AMD EPYC).", "pydefect, finite-size charge corrections, 41 runs: 1 to 5 s each on 4 vCPUs, summing to 99 s.", "Its runs, timed or not, include those on the perfect crystal, and the semilocal search for the defect's structures."]}}